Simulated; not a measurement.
{"formula": "YPdAuSn", "space_group": "F-43m", "property": "Mössbauer parameters", "of": {"nucleus": "119Sn"}, "method": {"name": "r²SCAN", "program": "dft", "known_error": "In our tests its isomer shifts missed 27 measured ones by 0.12 mm/s on average, and its splittings were typically a quarter off, and too large for tin(II)."}, "notes": ["The parameters are for atoms at rest. Velocities are for the γ ray of 23.87 keV.", "The isomer shift is against CaSnO₃ or SnO₂, from the density at the nucleus by a straight line that is fitted to the measured shifts of 27 sites. How well it ranks similar crystals hasn't been tested.", "The values leave out spin–orbit coupling."], "values": {"sites": {"Sn": {"isomer_shift_mm_per_s": 1.72, "quadrupole_splitting_mm_per_s": 0}}}, "structure": {"cell": {"a": 6.867}, "sites": [["Y", "4a", 0, 0, 0], ["Pd", "4c", 0.25, 0.25, 0.25], ["Au", "4d", 0.75, 0.75, 0.75], ["Sn", "4b", 0.5, 0.5, 0.5]], "relaxed_in": "r²SCAN", "starting_structure": "a calculated one from the Alexandria database"}, "ground_state": {"method": "r²SCAN", "program": "dft", "energy_above_hull_meV_per_atom": 83, "magnetic_order": "none"}, "notes_on_the_results": {"notes": ["By Löwdin's projections, Sn's valence shell holds 1.42 s and 3.06 p electrons. These counts move charge from anions to cations, so they compare only between sites with like neighbours, and to about 0.03 electron. In a few test crystals an s electron was worth about +3.6 mm/s of shift, and a p electron −0.4."]}, "run_times": {"this_property": ["r²SCAN single point with electric field gradients, 2 runs (4 atoms): 16 s (17×17×17 k-mesh) and 29 s (23×23×23 k-mesh) on 4 vCPUs (AMD EPYC).", "r²SCAN single point (4 atoms, 14×14×14 k-mesh): 14 s on 4 vCPUs (AMD EPYC).", "Together these used 3.9 vCPU-minutes."]}}